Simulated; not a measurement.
{"title": "The residual resistivity of TiSi2 (C49) with Ti on sites of Si, 3.0 for each 100 of all its sites, which is 5% of its Si sites", "composition, at.%": {"Ti": 36.4, "Si": 63.6}, "the perfect crystal": "TiSi2 (C49), Cmcm (63)", "series": ["The residual resistivity of TiSi2 (C49) with Ti on sites of Si", "The residual resistivity of TiSi2 (C49) with defects, about 3 for each 100 of all the crystal's sites", "The residual resistivity of silicides with the other element on sites of Si, about 3 for each 100 of all the crystal's sites"], "method": "The Kubo–Greenwood formula, summed by our own script on the levels and velocities of plane-wave PAW DFT in VASP 6.6.1, in r²SCAN, PBEsol and LDA, all on structures that PBEsol relaxed at 400 eV on 2×2×2 k-points. Each method has one self-consistent run on each cell, on 8 other inequivalent k-points, at 400 eV, with a Gaussian smearing of 0.1 eV and the PBE PAW datasets Si and Ti_pv. The runs have no spin, and no moments were tried. A periodic cell conducts perfectly by itself, so each one's conductivity, as a mean over directions, was summed with an added scattering rate η of 0.1 to 0.5 eV (a Lorentzian's half width), and fitted to 1/(ρ + aη) + cη. The result is the cells' mean ρ, and the extrapolation is our own. The atoms are at rest, so it leaves out phonons, as well as grain boundaries, surfaces, spin–orbit coupling and localisation beyond the cell.", "structures found by": "Three supercells of different shapes each had 66 Ti and 132 Si sites. In each, 6 random Si atoms were replaced by Ti. Each cell was shaken and relaxed on the learned potential PET-MAD, and PBEsol then relaxed its atoms and its cell. The disorder is frozen in, and wasn't annealed. We didn't calculate whether the crystal would hold so much, or would hold it in this form, so a real film may instead have other defects, clusters or a second phase.", "our tests": "We compared about 680 of our results with about 3 defects for each 100 sites, in PBEsol, with the dilute limit by another method and program, which they needn't match exactly. In hosts with ample carriers, about 530 defects with no spin gave a median of 0.99 times that limit, with four fifths between 0.78 and 1.22 times, and all between 0.3 and 2.5. Another 70 weak scatterers, whose limit is under 5 µΩ·cm, gave 0.8 to 2.3 times, and 34 that were run with spin 0.2 to 1.9. In semimetals and other hosts with few carriers, 46 gave 0.1 to 3.3 times. That leaves out the cases that we call unresolved and ten whose guests lay in another place, and no larger amount was compared. The functionals share these errors, so their spread is no bound on them.", "lab check": "This method narrowly passed its lab check on crystals. r²SCAN (or PBEsol, for three with moments) was off by a factor of 1.32 on average, where our limit for passing is 1.35, against the measured residual resistivities of 21 crystals with 2 to 26% of vacancies or solutes. It gave 0.6 to 1.3 times the measured value, but 3.5 times for one nitride whose perfect crystal is unstable. It put in the right order all ten pairs that differ only in amount, and whose measured values differ by over 20%. None had interstitials or exchanged atoms, and none was of NiAl, TiN, Ru, Mo, Rh or Ir.", "results": {"r²SCAN": {"the residual resistivity, in µΩ·cm": 114, "the same from each cell alone, µΩ·cm": [126, 112, 105], "the same from η of 0.2 to 0.6 eV, µΩ·cm": 127, "the same for the perfect crystal, which should give zero, µΩ·cm": 7.4, "states at the Fermi level, per eV and atom": 0.3, "the perfect crystal's states there": 0.24}, "PBEsol": {"the residual resistivity, in µΩ·cm": 121, "the same from each cell alone, µΩ·cm": [138, 112, 112], "the same from η of 0.2 to 0.6 eV, µΩ·cm": 134, "the same for the perfect crystal, which should give zero, µΩ·cm": 8.8, "states at the Fermi level, per eV and atom": 0.33, "the perfect crystal's states there": 0.26}, "LDA": {"the residual resistivity, in µΩ·cm": 121, "the same from each cell alone, µΩ·cm": [139, 113, 112], "the same from η of 0.2 to 0.6 eV, µΩ·cm": 135, "the same for the perfect crystal, which should give zero, µΩ·cm": 9.2, "states at the Fermi level, per eV and atom": 0.33, "the perfect crystal's states there": 0.26}}, "the methods' range, as % of their mean": 6, "the resistivity over the number of defects for each 100 of all the sites, µΩ·cm": {"r²SCAN": 38, "PBEsol": 40, "LDA": 40}, "each element's rough share of the states at the Fermi level within the atoms' spheres, in r²SCAN, %": {"Ti": 88, "Si": 12}, "the relaxed cells, in PBEsol": {"density, g/cm³": 4.17, "the perfect crystal's density, g/cm³": 4.13, "swelling over the perfect crystal with as many sites, % by volume (unsure by 0.5 points or more)": 0.8, "the largest principal strain of any cell against the perfect crystal, at equal volumes, % (unsure by up to 2 points)": 1.3, "rms move of the atoms from their sites, Å": 0.11, "shortest and typical distance from an atom of the first element to the nearest of the second, Å": {"Ti–Ti": [2.61, 3.17], "Ti–Si": [2.46, 2.55], "Si–Si": [2.34, 2.46]}}, "the first cell": {"vectors, Å": [[1.779, -6.606, -10.74], [14.25, 0.003, 3.58], [-0.004, -13.222, 7.165]], "atoms, Å": [["Si", 3.57, -7.41, -8.06], ["Si", 3.56, -19.03, -2.67], ["Si", 3.56, -16.5, -0.87], ["Si", 1.8, -3.33, 0.89], ["Si", 3.56, -7.4, -4.53], ["Si", 3.57, -5.79, -6.28], ["Si", 3.57, -3.29, -4.46], ["Si", 3.56, -9.93, -6.29], ["Si", 3.56, -6.0, -2.61], ["Si", 3.57, -3.33, -0.89], ["Si", 3.55, -9.88, -2.77], ["Si", 3.58, -7.54, 2.72], ["Si", 3.55, -6.04, 0.84], ["Si", 3.56, -3.33, 2.66], ["Si", 3.54, -9.86, 0.96], ["Si", 5.3, -14.02, -4.44], ["Si", 5.32, -12.46, -6.29], ["Si", 5.35, -9.93, -4.52], ["Si", 3.49, -9.91, 4.52], ["Si", 5.32, -13.92, -0.87], ["Si", 5.3, -12.39, -2.71], ["Si", 5.39, -9.86, -0.92], ["Si", 5.32, -16.51, -2.65], ["Si", 5.33, -14.0, 2.69], ["Si", 5.31, -12.26, 0.96], ["Si", 5.33, -16.51, 0.92], ["Si", 5.32, -13.97, 6.25], ["Si", 5.28, -12.3, 4.42], ["Si", 5.3, -9.9, 6.29], ["Si", 5.34, -3.31, -2.67], ["Si", 7.11, -7.41, -8.05], ["Si", 7.11, -19.04, -2.65], ["Si", 7.11, -16.49, -0.86], ["Si", 5.34, -3.32, 0.88], ["Si", 7.14, -7.43, -4.52], ["Si", 7.08, -5.79, -6.23], ["Si", 7.11, -16.5, 2.72], ["Si", 7.12, -9.94, -6.31], ["Si", 7.17, -7.5, -0.91], ["Si", 7.12, -5.85, -2.68], ["Si", 7.12, -3.29, -0.9], ["Si", 7.12, -9.96, -2.75], ["Si", 7.08, -7.54, 2.71], ["Si", 7.11, -5.88, 0.88], ["Si", 7.13, -3.29, 2.65], ["Si", 7.09, -9.93, 0.94], ["Si", 8.98, -14.15, -4.46], ["Si", 7.11, -5.89, 4.48], ["Si", 8.91, -9.95, -4.52], ["Si", 7.14, -9.87, 4.49], ["Si", 8.88, -14.02, -0.87], ["Si", 8.91, -12.38, -2.68], ["Si", 8.87, -16.58, -2.67], ["Si", 8.91, -13.91, 2.7], ["Si", 8.92, -12.29, 0.84], ["Si", 8.95, -9.92, 2.68], ["Si", 8.88, -16.51, 0.94], ["Si", 8.88, -13.82, 6.33], ["Si", 8.94, -12.25, 4.54], ["Si", 8.9, -3.28, -2.69], ["Si", 8.95, -0.7, 2.6], ["Si", 10.67, -16.59, -0.79], ["Si", 8.88, -3.28, 0.85], ["Si", 10.68, -7.44, -4.47], ["Si", 10.68, -5.85, -6.25], ["Si", 10.68, -16.52, 2.71], ["Si", 10.66, -9.94, -6.27], ["Si", 10.64, -7.48, -0.89], ["Si", 10.68, -5.85, -2.67], ["Si", 10.68, -3.3, -0.92], ["Si", 10.68, -9.94, -2.69], ["Si", 10.76, -7.37, 2.66], ["Si", 10.7, -5.7, 0.88], ["Si", 10.74, -9.9, 0.9], ["Si", 10.65, -7.5, 6.26], ["Si", 10.7, -5.72, 4.46], ["Si", 12.45, -9.93, -4.46], ["Si", 10.77, -9.91, 4.43], ["Si", 12.49, -14.01, -0.86], ["Si", 12.48, -12.47, -2.72], ["Si", 12.47, -9.89, -0.92], ["Si", 10.72, -9.99, 8.09], ["Si", 12.48, -14.03, 2.69], ["Si", 12.5, -12.41, 0.91], ["Si", 12.49, -9.87, 2.67], ["Si", 12.48, -16.53, 0.94], ["Si", 12.5, -14.01, 6.24], ["Si", 12.53, -12.41, 4.44], ["Si", 12.47, -9.88, 6.28], ["Si", 12.47, -16.52, 4.48], ["Si", 12.42, -0.94, 2.7], ["Si", 12.46, -12.48, 8.12], ["Si", 14.25, -16.52, -0.86], ["Si", 12.49, -3.3, 0.86], ["Si", 14.27, -7.43, -4.46], ["Si", 14.29, -5.87, -6.25], ["Si", 14.26, -16.53, 2.7], ["Si", 12.49, -3.32, 4.49], ["Si", 14.23, -7.39, -0.94], ["Si", 14.27, -5.79, -2.7], ["Si", 14.26, -3.3, -0.9], ["Si", 14.25, -9.92, -2.7], ["Si", 14.29, -7.34, 2.67], ["Si", 14.28, -5.78, 0.85], ["Si", 14.27, -3.29, 2.68], ["Si", 14.25, -9.9, 0.86], ["Si", 14.21, -7.39, 6.3], ["Si", 14.26, -5.79, 4.5], ["Si", 1.78, -9.92, -8.07], ["Si", 14.24, -9.91, 4.49], ["Si", 1.76, -14.01, -4.46], ["Si", 1.77, -12.4, -6.25], ["Si", 1.77, -9.91, -4.51], ["Si", 14.23, -9.92, 8.09], ["Si", 1.78, -13.99, -0.89], ["Si", 1.77, -12.4, -2.69], ["Si", 1.71, -9.85, -0.9], ["Si", 1.78, -16.53, -2.66], ["Si", 1.77, -13.98, 2.69], ["Si", 1.74, -12.39, 0.88], ["Si", 1.73, -9.89, 2.71], ["Si", 1.79, -16.52, 0.91], ["Si", 1.79, -0.81, -0.89], ["Si", 1.75, -12.42, 4.52], ["Si", 3.54, -16.51, -4.44], ["Si", 1.8, -3.32, -2.69], ["Ti", 1.78, -5.28, 2.68], ["Ti", 3.54, -14.55, -2.66], ["Ti", 3.55, -11.87, -4.49], ["Ti", 3.55, -14.53, 0.9], ["Ti", 3.52, -11.81, -0.91], ["Ti", 3.55, -14.55, 4.48], ["Ti", 3.53, -7.99, -0.93], ["Ti", 3.42, -11.88, 2.69], ["Ti", 3.56, -1.35, 0.89], ["Ti", 3.52, -11.87, 6.32], ["Ti", 5.33, -7.97, -6.29], ["Ti", 5.33, -18.47, -0.88], ["Ti", 5.4, -7.94, -2.82], ["Ti", 5.32, -5.26, -4.46], ["Ti", 5.37, -7.94, 0.95], ["Ti", 5.35, -9.99, 2.77], ["Ti", 5.35, -5.31, -0.9], ["Ti", 5.29, -7.92, 4.56], ["Ti", 5.32, -5.29, 2.67], ["Ti", 7.11, -14.55, -2.66], ["Ti", 7.1, -11.92, -4.51], ["Ti", 7.11, -14.51, 0.91], ["Ti", 7.02, -11.9, -0.93], ["Ti", 7.12, -14.51, 4.48], ["Ti", 7.22, -11.91, 2.7], ["Ti", 7.09, -1.32, 0.88], ["Ti", 6.97, -11.89, 6.21], ["Ti", 8.9, -7.95, -6.28], ["Ti", 8.8, -18.5, -0.76], ["Ti", 8.9, -7.96, -2.75], ["Ti", 8.86, -9.93, -0.85], ["Ti", 8.9, -5.27, -4.46], ["Ti", 8.94, -7.9, 0.94], ["Ti", 8.89, -5.26, -0.93], ["Ti", 8.98, -7.89, 4.4], ["Ti", 8.95, -9.85, 6.21], ["Ti", 8.84, -5.31, 2.67], ["Ti", 10.69, -14.56, -2.58], ["Ti", 8.91, -11.88, 8.09], ["Ti", 10.69, -11.9, -4.48], ["Ti", 10.68, -14.56, 0.91], ["Ti", 10.78, -11.91, -0.9], ["Ti", 10.67, -14.54, 4.47], ["Ti", 10.74, -11.88, 2.67], ["Ti", 10.69, -1.3, 0.82], ["Ti", 10.68, -3.31, 2.66], ["Ti", 10.85, -11.92, 6.19], ["Ti", 12.46, -7.93, -6.21], ["Ti", 12.56, -18.51, -0.75], ["Ti", 12.47, -7.95, -2.7], ["Ti", 12.47, -5.28, -4.46], ["Ti", 12.51, -7.91, 0.88], ["Ti", 12.48, -5.25, -0.94], ["Ti", 12.51, -7.91, 4.46], ["Ti", 12.56, -5.27, 2.67], ["Ti", 14.24, -14.57, -2.65], ["Ti", 14.25, -11.87, -4.45], ["Ti", 14.26, -14.56, 0.92], ["Ti", 14.25, -11.87, -0.9], ["Ti", 14.26, -14.57, 4.47], ["Ti", 14.26, -11.85, 2.67], ["Ti", 14.27, -14.56, 8.06], ["Ti", 14.23, -11.87, 6.29], ["Ti", 1.82, -7.96, -9.84], ["Ti", 14.25, -11.88, 9.87], ["Ti", 1.79, -7.95, -6.29], ["Ti", 1.8, -5.26, -8.04], ["Ti", 1.71, -7.93, -2.83], ["Ti", 1.8, -5.27, -4.49], ["Ti", 1.68, -7.93, 1.01], ["Ti", 1.79, -5.29, -0.9], ["Ti", 1.73, -7.94, 4.51]]}, "run_times": ["relaxations with the learned potential PET-MAD, and not DFT, 4 runs (198 atoms): 32 to 41 s each on 4 vCPUs (AMD EPYC, Intel Xeon).", "PBEsol relaxation, in VASP, 4 runs (198 atoms): 1,616 to 2,525 s each on 32 vCPUs (AMD EPYC).", "r²SCAN single point with optical matrix elements, in VASP, 6 runs (198 atoms): 1,621 to 3,477 s each on 32 vCPUs (AMD EPYC, Intel Xeon).", "PBEsol single point with optical matrix elements, in VASP, 6 runs (198 atoms): 1,127 to 1,568 s each on 32 vCPUs (AMD EPYC, Intel Xeon).", "LDA single point with optical matrix elements, in VASP, 6 runs (198 atoms): 1,025 to 1,805 s each on 32 vCPUs (AMD EPYC, Intel Xeon)."]}